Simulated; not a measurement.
{"formula": "Ca3PdZn2", "space_group": "Pnma", "property": "relaxed structure and formation energy", "method": {"name": "r²SCAN", "program": "dft", "known_error": "On alloys and other crystals with few anions or none in our tests, it missed measured formation enthalpies by 0.05 eV per atom and volumes by 1.5% on average. Its competing phases and elements may have used any of our builds. Put on one zero, their energies agreed within 0.13 meV per atom in nine of ten, but about one magnetic run in fifty ended in another state."}, "notes": ["A learned potential took the relaxation's first steps, and DFT finished it. No distortion of lower symmetry was looked for, except any that an order of spins or orbitals brings, so the crystal may be unstable against one.", "The hull is built from a list of measured and predicted phases of these elements, in the same method. Most of those were relaxed by a learned potential and then loosely by DFT, which in a few left the potential's cell as it was.", "In our tests the cohesive energies of 22 transition metals missed by 0.4 eV per atom on average, and a compound carries its elements' errors in proportion.", "The states at the Fermi level are averaged over about 0.1 eV.", "A label such as Ca1 counts that element's sites, in the structure's order.", "The formation energy is relative to fcc Ca, fcc Pd (ferromagnetic in r²SCAN, unlike the real metal; the moments lower that metal by about 10 meV per Pd atom) and hcp Zn.", "Our list of phases has no other structure of this formula, so none was compared."], "structure": {"cell": {"a": 12.041, "b": 4.314, "c": 12.014}, "sites": [["Ca", "4c", 0.0526, 0.25, 0.1244], ["Ca", "4c", 0.2189, 0.25, 0.7968], ["Ca", "4c", 0.3841, 0.25, 0.0547], ["Pd", "4c", 0.1239, 0.25, 0.3708], ["Zn", "4c", 0.2995, 0.25, 0.4942], ["Zn", "4c", 0.4774, 0.25, 0.8116]], "relaxed_in": "r²SCAN", "before_relaxation": {"source": "a calculated one from the Alexandria database", "space_group": "Pnma", "cell": {"a": 12.117, "b": 4.305, "c": 12.144}, "sites": [["Ca", "4c", 0.0502, 0.25, 0.1262], ["Ca", "4c", 0.221, 0.25, 0.7953], ["Ca", "4c", 0.3822, 0.25, 0.0539], ["Pd", "4c", 0.1245, 0.25, 0.3717], ["Zn", "4c", 0.3026, 0.25, 0.4959], ["Zn", "4c", 0.482, 0.25, 0.8115]]}}, "values": {"formation_energy_eV_per_atom": -0.418, "energy_above_hull_meV_per_atom": 16, "cohesive_energy_eV_per_atom": 2.63, "band_gap_eV": 0.0, "states_at_fermi_level_per_eV_per_atom": 0.64, "unenhanced_sommerfeld_coefficient_mJ_per_K2_per_mol_of_atoms": 1.5, "density_g_per_cm3": 3.8, "volume_Å3_per_atom": 26.0, "magnetic_order": "none", "dimensions_of_bonding": 3, "is_polar": false, "nearest_neighbours_Å": {"Pd–Zn": 2.58, "Ca–Pd": 3.0}, "neighbours": {"Ca1": "1 Pd at 3.08 Å, 5 Zn (2 at 3.14, 2 at 3.20 and 1 at 3.36 Å) and 2 Ca at 3.90 Å", "Ca2": "2 Pd at 3.00 Å, 5 Zn (4 at 3.12 to 3.21 and 1 at 3.76 Å) and 3 Ca (1 at 3.68 and 2 at 3.83 Å)", "Ca3": "3 Pd (1 at 3.02 and 2 at 3.09 Å), 5 Zn (1 at 3.13, 2 at 3.16 and 2 at 3.17 Å) and 5 Ca (1 at 3.68, 2 at 3.77 and 2 at 3.83 Å)", "Pd": "3 Zn at 2.58 Å and 6 Ca at 3.00 to 3.09 Å", "Zn1": "1 Pd at 2.58 Å and 8 Ca at 3.17 to 3.76 Å", "Zn2": "2 Pd at 2.58 Å (114° apart) and 7 Ca at 3.12 to 3.19 Å"}, "lowest_mixture_of_other_formulas": [{"formula": "CaZn2", "space_group": "Imma", "share_of_atoms": 0.417, "formation_energy_eV_per_atom": -0.318, "structure_is_from": "the Materials Project"}, {"formula": "Ca5Pd2", "space_group": "C2/c", "share_of_atoms": 0.389, "formation_energy_eV_per_atom": -0.484, "structure_is_from": "the Materials Project"}, {"formula": "Ca3Pd2Zn2", "space_group": "Pbcm", "share_of_atoms": 0.194, "formation_energy_eV_per_atom": -0.583, "structure_is_by_analogy": true}], "energy_above_that_mixture_meV_per_atom": 16}, "notes_on_the_results": {"notes": ["The relaxed crystal is itself among the listed phases, one from Alexandria.", "No lower state came from starting with parallel or opposed spins."]}, "run_times": {"relaxation_and_ground_state": ["The learned potential PET-MAD, first guess at the structure, which DFT may not use (24 atoms): 18 s on 4 vCPUs (Intel Xeon).", "r²SCAN single point, 2 runs (24 atoms): 49 s (48 k-points, light settings) and 4.5 min (20 k-points, spin-polarised) on 4 vCPUs (Intel Xeon).", "r²SCAN single point, 12 runs: from 19 s (24 atoms, 144 k-points) to 68 s (48 atoms, 24 k-points, spin-polarised, light settings) on 16 vCPUs (Intel Xeon), summing to 8.4 min.", "r²SCAN relaxation (24 atoms, 84 k-points, 4 steps): 31 s on 16 vCPUs (Intel Xeon).", "r²SCAN single point with band energies (24 atoms, 84 k-points, bands at 74 k-points): 59 s on 16 vCPUs (Intel Xeon).", "Together these used 3.0 vCPU-hours."]}}